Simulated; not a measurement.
{"formula": "Y2OS2", "space_group": "P2_1/c", "property": "point defect", "of": {"defect": "interstitial H"}, "method": {"name": "r²SCAN supercell at one k-point, searched from several starting structures in PBEsol, corrected for its size, and set against HSE06's band edges", "program": "VASP 6.6.1, with our DFT code for the band edges and the permittivity, and pydefect 0.10.1 for the correction", "known_error": "Hydrogen's levels were 0.07 eV from measured ones on average in eight semiconductors, though in wide gaps it came out deep where a shallow state is also seen; formation energies were 0.5 eV off for Schottky and Frenkel pairs, nearly all in halides, and a like calculation of neutral oxygen vacancies was 0.8 eV off."}, "notes": ["Charges from +1 to −1 were calculated, in a supercell of 60 atoms whose images lie 9.7 Å apart. There, at one mean-value k-point, away from Γ, VASP relaxed eleven defect structures with PBEsol, and then, with r²SCAN, the best at each charge that the defect held. A relaxation stops, often at its first step in the second functional, once it is predicted to gain under 4 meV more in the first or 8 meV in the second, and that gain is counted. One that runs out of steps may have up to 50 meV left. The size correction (after Kumagai and Oba) uses a static permittivity of 15.8 to 17.3 by axis.", "Only its likeliest places were calculated, so a lower one may have been missed. Only the nearest neighbours are listed, so longer bonds may be left out. HSE06 often makes so wide a gap too narrow, by a few tenths of an eV or, in the widest, by over 2 eV, so levels may lie further from one edge or both than is given, and one just inside the true gap may be missed. The edges' error also passes into the formation energies of charged states, and of those with a shallow or localised carrier.", "The remaining notes are on the crystal's structure and ground state.", "The gap in r²SCAN is typically 20 to 30% too narrow, by our tests."], "structure": {"cell": {"a": 8.282, "b": 6.89, "c": 6.866, "beta": 99.48}, "sites": [["Y", "4e", 0.0757, 0.1444, 0.3217], ["Y", "4e", 0.3612, 0.5541, 0.2497], ["O", "4e", 0.1166, 0.0872, 0.6494], ["S", "4e", 0.1801, 0.6335, 0.5758], ["S", "4e", 0.4241, 0.2234, 0.4694]], "relaxed_in": "r²SCAN", "starting_structure": "a measured one from the Crystallography Open Database"}, "values": {"host_band_gap_eV": 3.58, "stable_charges": [1, -1], "transition_levels": [{"charges": "+1/-1", "above_valence_band_eV": 1.97, "below_conduction_band_eV": 1.61}], "formation_energy_with_fermi_level_at_valence_band_top_eV": {"+1": -0.05, "0": 2.7, "-1": 3.9}, "formation_energy_with_fermi_level_in_mid_gap_eV": 1.74, "growth_for_these_energies": {"favours_the_defect": "most", "chemical_potentials_from_elements_at_0_K_eV": {"H": -0.71}, "in_equilibrium_with": ["H₂ gas at 1000 K and 1 bar"]}}, "ground_state": {"method": "r²SCAN", "program": "our DFT code", "energy_above_hull_meV_per_atom": 11, "magnetic_order": "none"}, "notes_on_the_results": {"notes": ["Aligned by the mean electrostatic potential, HSE06's valence-band top lies 0.43 eV below r²SCAN's, and its conduction-band bottom 0.19 eV above r²SCAN's, whose gap is 2.97 eV with the supercell's settings. Unless it is said below, a deep level stays put while those edges move, so its depth changes by that edge's shift.", "The level (+1/−1) takes more than one electron at once (negative U), and there the charge 0 lies 0.78 eV higher.", "At a charge of +1, it has 1 S at 1.37 Å. At a charge of −1, it has 3 Y at 2.15 to 2.42 Å, 1 S at 2.57 Å and 1 O at 2.62 Å.", "H₂ is taken as no richer than at 1000 K and 1 bar, and all else is at 0 K. Steam and hydrogen's other gaseous compounds are counted only as solids at 0 K, so in a crystal that hydrogen reduces easily the true formation energy is higher. With the Fermi level less than 0.05 eV above the valence-band top its energy is below zero, so it would form until it had pushed the Fermi level back."]}, "run_times": {"this_property": ["Our DFT code, r²SCAN single point (20 atoms, 24 k-points): 11 s on 4 vCPUs (AMD EPYC).", "Our DFT code, HSE06 single point with band energies (20 atoms, 24 k-points, bands at 1 k-point): 1.8 min on 16 vCPUs (AMD EPYC).", "Our DFT code, r²SCAN single point with band energies (20 atoms, 54 k-points, bands at 4 k-points): 18 s on 4 vCPUs (AMD EPYC).", "Our DFT code, r²SCAN DFPT Γ-point phonons, permittivity and Born charges with their ground state (20 atoms, 24 k-points, further k-points of its own for the field's response): 55 s on 16 vCPUs (AMD EPYC).", "pydefect, finite-size charge corrections, 11 runs: 2 to 3 s each on 4 vCPUs (AMD EPYC), summing to 31 s.", "Its runs, timed or not, include those on the perfect crystal, and any on an element, but not those behind its hull of competing phases."]}}